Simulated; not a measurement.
{"formula": "IrCdTlH6", "space_group": "P312", "property": "Bader charges", "method": {"name": "r²SCAN, with Bader's analysis of the density", "program": "our DFT code", "known_error": "In our tests on over 100 crystals, our DFT code's and VASP's mean charges of an element differed by 0.01 e in the median, and by about 0.3 e at most, in perchlorates, where our DFT code's match a calculation with all the electrons."}, "notes": ["A Bader charge is not an oxidation state: in a salt it's usually smaller, and in an alloy it also counts how the atoms share the space.", "Our own script averages the atoms' charges, and gives any maximum of the density on a bond between two like atoms of a non-metal or metalloid to those atoms.", "The values leave out spin–orbit coupling.", "The remaining notes are on the crystal's structure and ground state.", "The gap in r²SCAN is typically 20 to 30% too narrow, by our tests.", "With spin–orbit coupling a gap in r²SCAN is usually too narrow, so it needn't be nearer the real one than the gap without."], "structure": {"cell": {"a": 4.872, "c": 5.714}, "sites": [["Ir", "1a", 0, 0, 0], ["Cd", "1c", "1/3", "2/3", 0], ["Tl", "1f", "2/3", "1/3", 0.5], ["H", "6l", 0.2785, 0.0277, 0.8167]], "relaxed_in": "r²SCAN", "starting_structure": "a calculated one from the Alexandria database"}, "values": {"mean_charges_e": {"Ir": 0.12, "Cd": 0.88, "Tl": 0.68, "H": -0.28}, "mean_basin_volumes_Å3": {"Ir": 19.7, "Cd": 19.4, "Tl": 33.0, "H": 7.5}}, "ground_state": {"method": "r²SCAN", "program": "our DFT code", "energy_above_hull_meV_per_atom": 0, "magnetic_order": "none"}, "run_times": {"this_property": ["Our DFT code, r²SCAN single point with Bader charges (9 atoms, 448 k-points): 13 s on 4 vCPUs (AMD EPYC)."]}}